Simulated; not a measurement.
{"formula": "InGaN2", "space_group": "I-42d", "property": "point defect", "of": {"defect": "interstitial Ga"}, "method": {"name": "HSE06 supercell at one k-point, with the atoms held where r²SCAN left them after a search in PBEsol, and corrected for its size", "program": "VASP 6.6.1, with our DFT code for the band gap and the permittivities, and pydefect 0.10.1 for the correction", "known_error": "This sort of defect wasn't checked systematically, but donors' levels deeper than 0.1 eV were 0.3 eV from measured ones on average, and anion vacancies' 0.5 eV."}, "notes": ["Charges from +3 to +1 were calculated, in a supercell of 64 atoms whose images lie 9.5 Å apart. There, at one mean-value k-point, away from Γ, VASP relaxed eight defect structures with PBEsol, and then, with r²SCAN, the best at each charge that the defect held. A relaxation stops, often at its first step in the second functional, once it is predicted to gain under 4 meV more in the first or 8 meV in the second, and that gain is counted. One that runs out of steps may have up to 50 meV left. The size correction (after Kumagai and Oba) uses a static permittivity of 12.0 to 12.3 by axis.", "Only its likeliest places were calculated, so a lower one may have been missed. Only the nearest neighbours are listed, so longer bonds may be left out.", "A shallow level's depth isn't the hybrid's own, since the model takes its mass and permittivity from the study in r²SCAN."], "caution": "Some of these results are doubtful; see the notes after them.", "structure": {"cell": {"a": 4.771, "c": 9.364}, "sites": [["In", "4a", 0, 0, 0], ["Ga", "4b", 0, 0, 0.5], ["N", "8d", 0.2863, 0.25, 0.125]], "relaxed_in": "r²SCAN", "starting_structure": "a calculated one from the Alexandria database"}, "values": {"host_band_gap_eV": 1.5, "stable_charges": [3, 2, 1, 0], "further_charges_may_be_stable": true, "transition_levels": [{"charges": "+3/+2", "above_valence_band_eV": 1.41, "below_conduction_band_eV": 0.09, "kind": "shallow donor"}, {"charges": "+2/+1", "above_valence_band_eV": 1.46, "below_conduction_band_eV": 0.04, "kind": "shallow donor"}, {"charges": "+1/0", "above_valence_band_eV": 1.49, "below_conduction_band_eV": 0.01, "kind": "shallow donor"}]}, "ground_state": {"method": "r²SCAN", "program": "our DFT code", "energy_above_hull_meV_per_atom": 33, "magnetic_order": "none"}, "notes_on_the_results": {"notes": ["VASP then ran HSE06 on two of the defect's structures and on the perfect cell, with the atoms held. Those are the states that were stable in r²SCAN or might become so, and the hybrid hasn't tested any other charge. The valence-band top is the perfect cell's highest level, moved by r²SCAN's step from its k-point to the true top, and the gap of 1.5 eV is HSE06's by our DFT code.", "As the Fermi level rises through the gap, the defect's charge goes from +3 to +2, then +1, then 0. (+3/+2) is shallow: no deeper state of its electron was found, and a hydrogen-like model with a calculated band mass of 0.11 free-electron masses binds it by roughly 0.091 eV. (+2/+1) is shallow: no deeper state of its electron was found, and a hydrogen-like model with a calculated band mass of 0.11 free-electron masses binds it by roughly 0.04 eV. (+1/0) is shallow: no supercell had that charge, and a hydrogen-like model with a calculated band mass of 0.11 free-electron masses binds it by roughly 0.01 eV. No negative state was found to be stable in the gap.", "Counting from the valence-band top, the study from r²SCAN's energies, in the same gap, has (+3/+2) shallow, about 0.091 eV from the conduction-band bottom by a hydrogen-like model; (+2/+1) shallow, about 0.04 eV from the conduction-band bottom by a hydrogen-like model; (+1/0) shallow, about 0.01 eV from the conduction-band bottom by a hydrogen-like model.", "At a charge of +3, it has 4 N at 1.93 to 1.97 Å.", "In HSE06 some of the charge is in a band at a charge of +2, so that state is left out.", "No run was made at a charge of 0, so a deeper state there isn't ruled out. No run was made at a negative charge, since the search stops where PBEsol shows no level of the defect's own for more electrons, so such a state isn't ruled out.", "These further numbers aren't settled. A state at a charge of +2 isn't counted, since some of the charge is in a band. If it is counted, then by HSE06's own states, at +3 and +2, (+3/+2) lies 0.32 eV inside the conduction band. The energy of so spread an electron depends on the cell. At its one k-point, the perfect crystal's lowest empty level lies 1.24 eV above the conduction-band bottom, and the electron gains up to 0.15 eV by exchange with itself.", "The remaining notes are on the crystal's structure and ground state.", "At its size, the gap in r²SCAN is typically 20 to 40% too narrow, by our tests, and can be under half the real one."]}, "run_times": {"this_property": ["Our DFT code, r²SCAN single point (8 atoms, 5×5×5 k-mesh): 7 s on 4 vCPUs (AMD EPYC).", "Our DFT code, HSE06 single point (8 atoms, 147 k-points): 8.5 min on 16 vCPUs (AMD EPYC).", "Our DFT code, r²SCAN single point with band energies (8 atoms, 6×6×6 k-mesh, bands at 4 k-points): 8 s on 4 vCPUs (AMD EPYC).", "Our DFT code, r²SCAN DFPT Γ-point phonons, permittivity and Born charges with their ground state (8 atoms, 400 k-points, further k-points of its own for the field's response): 30 s on 16 vCPUs (AMD EPYC).", "pydefect, finite-size charge corrections, 14 runs: 2 to 3 s each on 4 vCPUs (AMD EPYC), summing to 35 s.", "Its runs, timed or not, include those on the perfect crystal, and the semilocal search for the defect's structures."]}}